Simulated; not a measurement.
{"formula": "Ag2Au4Al", "space_group": "Cmmm", "property": "orbital make-up of the electronic states", "method": {"name": "r²SCAN, with Löwdin's projections of the states", "program": "our DFT code", "known_error": "In our tests on 61 crystals, our DFT code and VASP agreed within 0.05 eV on a centre and 1 point on a share nine times in ten, but another choice of orbitals often changes a share by 10 to 60% of itself, and typically moves a centre by 0.1 eV, or by 0.3 for an early metal's d and 0.7 for a metal's p."}, "notes": ["Our DFT code projects the states on free atoms' orbitals, made orthogonal by Löwdin's method, and our own script averages over energy, so counts and shares are approximate.", "A shell's centre is the mean energy of the middle 80% of its filled states, over all its element's atoms, and its marks are the means around their 10% and 90% points. Its count includes its share of the bonds, so a formally empty shell has one too.", "Energies are from the Fermi level, and states are counted down to −12 eV, or −17 for Al 3p. A shell may have gaps between its marks, so its centre is a mean and needn't be a level. Weight in a distant band can pull a mark far out, and the centre too.", "Densities of states are of both spins, and are converged to about 5%, except beside narrow peaks and in dips. Those at the Fermi level are averaged over about 0.1 eV, so beside a steep edge they take in its tail.", "These states are calculated without spin–orbit coupling, which would split Au 5d."], "caution": "Some of these results are doubtful; see the notes after them.", "values": {"filled_shells": {"Ag 4d": {"electrons_per_atom": 9.9, "centre_eV": -4.53, "lower_mark_eV": -5.9, "upper_mark_eV": -3.0}, "Au 5d": {"electrons_per_atom": 9.7, "centre_eV": -4.85, "lower_mark_eV": -6.8, "upper_mark_eV": -2.8}, "Al 3p": {"electrons_per_atom": 2.5, "centre_eV": -5.27, "lower_mark_eV": -9.3, "upper_mark_eV": -0.9}}, "states_at_the_fermi_level_per_eV_per_atom": 0.24, "mean_states_per_eV_per_atom_in_ranges_from_the_fermi_level": {"−1.5 to 0 eV": 0.26, "−0.3 to 0 eV": 0.25, "0 to 0.3 eV": 0.26, "0 to 1.5 eV": 0.27}, "shares_at_the_fermi_level_percent": {"Au 5d": 18, "Al 3p": 12, "Ag 4d": 4, "the rest": 65}, "states_at_the_fermi_level_per_eV_per_atom_of_its_element": {"Ag 4d": 0.032, "Au 5d": 0.078, "Al 3p": 0.21}}, "structure": {"cell": {"a": 2.936, "b": 28.557, "c": 2.899}, "sites": [["Ag", "4i", 0, 0.2083, 0], ["Au", "4i", 0, 0.0605, 0], ["Au", "4j", 0, 0.3628, 0.5], ["Al", "2c", 0.5, 0, 0.5]], "relaxed_in": "r²SCAN", "starting_structure": "a calculated one from the Alexandria database"}, "ground_state": {"method": "r²SCAN", "program": "our DFT code", "energy_above_hull_meV_per_atom": 83, "magnetic_order": "none"}, "notes_on_the_results": {"notes": ["Within 1.5 eV of the Fermi level the density of states, per eV and atom and averaged over about 0.1 eV, is highest (0.32) at the upper end of that range. Within 1.5 eV of the Fermi level it is lowest (0.24) at −0.05 eV.", "The rest of the states lies in shells that aren't named, such as most elements' outer s, or in no orbital, as between the atoms. At the Fermi level it is so large that the named shells are a poor description. Most metals' empty p shells aren't projected on, so their neighbours' counts and shares take in part of that weight."]}, "run_times": {"this_property": ["Our DFT code, r²SCAN single point with density of states (7 atoms, 12×12×12 k-mesh, 11,132-point k-mesh for the density of states): 63 s on 16 vCPUs (AMD EPYC)."]}}